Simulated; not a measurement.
{"material": "amorphous Al₆₀Mg₃₃Si₇ oxide", "nominal_atomic_percent": {"Al": 25.32, "Mg": 13.92, "O": 57.81, "Si": 2.95}, "how_its_cells_were_made": "The learned potential PET-MAD-S 1.6 cooled 6 melts of about 101 atoms (starting temperature 3000 to 3600 K) at 65 to 79 K/ps, with its pressure corrected to DFT's, to 45% of their starting temperature, and then to 300 K in a few ps. VASP, in r²SCAN+rVV10 without spin, then relaxed each glass's atoms and volume at 0 K. Springs kept the hot anions from pairing. So fast a quench leaves more disorder than a real glass has, and the composition may really crystallise or unmix.", "cell": "Number 1 of 6. One cell's values scatter about the glass's.", "atoms_in_the_cell": {"Al": 26, "Mg": 14, "O": 59, "Si": 3}, "structure": {"method": "A learned potential's quench, last relaxed in r²SCAN+rVV10 by our DFT code.", "cubic_cell_side_angstrom": 10.272, "positions_angstrom": {"Al": [[10.23, 0.24, 5.25], [7.2, 6.99, 10.04], [3.46, 9.44, 2.89], [9.79, 8.04, 8.48], [6.48, 10.1, 2.02], [1.63, 4.09, 5.7], [8.4, 9.83, 0.19], [6.76, 4.38, 7.72], [1.35, 7.25, 1.45], [8.65, 2.36, 6.57], [4.81, 9.66, 10.22], [8.94, 4.13, 1.37], [3.3, 6.55, 4.33], [7.84, 9.67, 6.43], [9.64, 4.96, 8.5], [6.1, 6.04, 2.54], [1.18, 1.81, 7.73], [4.58, 0.04, 6.68], [1.89, 6.73, 8.96], [5.99, 4.09, 0.06], [8.48, 4.57, 4.48], [0.16, 6.05, 3.74], [8.17, 6.72, 6.24], [5.57, 8.13, 4.96], [3.93, 5.72, 6.88], [9.89, 1.65, 0.1]], "Mg": [[8.25, 7.66, 2.87], [6.18, 3.03, 2.61], [1.17, 2.38, 2.87], [6.71, 1.24, 8.87], [4.67, 8.12, 8.14], [1.89, 9.71, 10.13], [8.71, 1.3, 3.19], [3.3, 4.88, 2.02], [5.6, 4.75, 4.98], [4.21, 6.81, 0.06], [6.57, 1.38, 4.93], [1.53, 4.1, 9.94], [4.05, 2.9, 7.75], [0.21, 9.49, 2.36]], "O": [[7.04, 8.06, 6.31], [2.36, 3.03, 4.4], [5.02, 4.35, 6.88], [7.35, 1.16, 6.88], [4.48, 5.54, 3.47], [4.94, 2.86, 1.14], [9.7, 2.46, 1.67], [2.64, 5.55, 5.71], [3.36, 0.81, 3.57], [5.18, 10.25, 8.32], [0.06, 10.26, 0.56], [4.88, 9.39, 1.84], [9.07, 6.5, 7.78], [1.26, 7.84, 7.63], [9.75, 4.72, 10.25], [8.42, 8.25, 9.67], [1.11, 5.25, 8.38], [9.49, 4.78, 2.89], [3.9, 1.54, 6.17], [5.11, 5.41, 1.05], [6.0, 3.07, 8.79], [8.93, 6.64, 4.64], [5.69, 9.91, 5.39], [9.28, 9.26, 7.31], [3.41, 8.58, 9.73], [8.58, 3.68, 7.74], [6.91, 4.72, 3.51], [4.85, 6.75, 5.84], [0.74, 7.73, 9.98], [1.76, 0.16, 8.03], [8.23, 9.55, 2.01], [3.81, 8.23, 4.11], [3.5, 8.94, 6.78], [6.77, 1.23, 3.0], [2.37, 6.03, 0.55], [1.29, 9.47, 5.53], [3.43, 0.8, 0.29], [6.5, 0.09, 0.27], [7.33, 3.62, 1.08], [8.23, 2.78, 4.87], [0.3, 0.78, 3.59], [3.33, 3.29, 9.47], [0.72, 2.39, 9.3], [7.35, 5.14, 6.09], [2.35, 3.12, 1.49], [6.4, 7.57, 3.53], [2.08, 8.87, 1.92], [3.62, 6.4, 8.42], [8.53, 10.19, 4.87], [10.19, 7.49, 2.52], [6.81, 5.45, 9.15], [10.23, 1.6, 6.45], [1.9, 6.16, 3.2], [5.74, 7.91, 9.76], [2.11, 3.12, 7.06], [8.52, 1.07, 9.52], [7.46, 6.55, 1.43], [0.08, 4.66, 5.15], [5.08, 2.79, 4.35]], "Si": [[3.66, 2.02, 4.58], [1.9, 9.17, 6.97], [3.52, 2.4, 0.53]]}}, "density": {"method": "The volume that VASP's r²SCAN+rVV10 gave after the learned potential's quench.", "known_error": "It was 4% from the measured density (root mean square) in 45 oxide glasses and dense films.", "g_per_cm3": 3.17}, "thermal_conductivity": {"method": "Calculated by the harmonic theory of Allen and Feldman, in r²SCAN+rVV10 without spin, by our plane-wave PAW DFT code. That relaxed the cell's atoms again at its volume, to 0.003 eV/Å, and found its force constants by perturbation theory, at 500 eV and Γ. They were interpolated to 4×4×4 wavevectors, with the long-ranged forces of the Born charges. A mode's diffusivity sums its couplings to the others by the heat flux, and we gave that sum's delta function a Gaussian's standard deviation of 1.4 meV, which is four spacings of the lower half of the modes. The modes have Bose–Einstein statistics, and the structure is frozen at every temperature. Anharmonicity, the long free paths of sound waves, any electrons' heat and a film's interfaces are left out.", "known_error": "It usually reads low, and it failed its check on films. For about 55 bulk oxide glasses at room temperature, it gave a median 0.8 of the measured value, and 0.65 to 1.1 for eight in ten. About a quarter of those were measured as diffusivities, which we multiplied by our own heat capacities. For 19 oxide and nitride films the median was 0.8 too, but that range was 0.5 to 1.6, and it predicted the changes between one laboratory's films no better than assuming none. In–Zn and In–Ga–Zn oxides read 0.45 to 0.75, and no oxide of Hf or Zr could be checked. Other temperatures are nearly unchecked, and the cold values can be much lower still, as Si₃N₄'s was at 100 K.", "at_300_k_w_per_m_k": 1.53, "along_x_y_and_z_at_300_k_w_per_m_k": [1.59, 1.5, 1.5], "by_temperature_w_per_m_k": {"100 K": 0.59, "150 K": 0.94, "200 K": 1.2, "250 K": 1.39, "300 K": 1.53, "400 K": 1.7, "500 K": 1.8, "600 K": 1.86}}, "dielectric_response": {"method": "Perturbation theory in r²SCAN+rVV10 by our DFT code, on a shifted 2×2×2 mesh, with the ions' part from the harmonic modes at Γ. One soft mode can dominate that part in a cell.", "known_error": "These weren't themselves checked against measurements. In 356 oxide cells both constants were a median 2% above those of a method in VASP, whose static constant erred by about 25% against measured oxides. That one was 1.6 to 1.8 times too high for five of nine films with much La or Zr, and only 0.4 to 0.6 of the four highest measured constants, those of Nb₂O₅, SrTa₂O₆, LaLuO₃ and a bismuth borate.", "electronic_dielectric_constant": 2.83, "static_dielectric_constant": 9.84, "mean_born_charges_e": {"Al": 2.73, "Mg": 2.02, "O": -1.84, "Si": 3.08}}, "run_times": ["r²SCAN+rVV10 relaxation, perturbation theory with a field and Allen–Feldman sums in our DFT code (102 atoms): 315 s on 16 vCPUs (AMD EPYC)."]}